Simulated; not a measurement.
{"series": "Gases splitting across Si–O in organosilicate glass (SiCOH) with two methyl groups to three Si", "what_changes": "the gas", "about": "These values are gathered from the members' own records, and the series may have further members that aren't given here. A pair of members is compared in the methods that have both. The methods disagree on it if two put it in opposite orders, each by more than any stated margin, and it's otherwise too close to tell if one is within that margin. Signs are counted likewise. A percentage is null where the mean size is within the margin. Agreement between methods doesn't show that they're right.", "quantities": [{"quantity": "the lowest top over the free gas, in eV", "methods_and_checks": ["Plane-wave PAW DFT in VASP 6.6.1, at Γ, in periodic amorphous cells with no surface, which a learned potential quenched or annealed and DFT relaxed. The learned potential PET-MAD searched the bonds, and r²SCAN+rVV10 repeated a few. The other methods are single points at its structures. A molecule H–Y splits across a bond M–X, to give M–Y and X–H. It reacts, with no second one to help it, and energies have no zero-point term. A top is a path's highest saddle, and its barrier counts from the lowest minimum found before it, inside the film. A lowest value is among the few bonds that DFT repeated, and a typical one is a mean over about three near the potential's median. Energies over the free gas include the strain of making room in a cell of fixed volume, which a surface would spare, and which can outweigh the bonds' own energies in a dense film or for a large molecule. At a metal, Y usually ends among several cations, of which M is only one and needn't be the nearest, so a film's different bonds can give much the same products. In a silicate X may have no second Si, so that the reaction there cuts no bridge between two Si. These reactions missed our thin check against measurements: the lowest energies of reaction were about 1.1 eV (530%) too low, the measured ones lay between our lowest and typical ones, and one of three orders was wrong. In small molecules all four functionals put such tops about 0.2 eV (15%) under CCSD(T)'s, so their agreement doesn't bound the error. A typical value is also unsure by about 0.2 eV (11 to 27%), from the choice of bonds. In films with a metal, a harder search moved values by up to 0.4 eV (about half their size), and a large molecule's typical ones by far more."], "members": [{"member": "H₂", "r²SCAN+rVV10": 2.42, "r²SCAN": 2.5, "rev-vdW-DF2": 2.35, "PBE0-D3(BJ)": 2.36}, {"member": "NH₃", "r²SCAN+rVV10": 0.93, "r²SCAN": 1.13, "rev-vdW-DF2": 0.9, "PBE0-D3(BJ)": 0.98}, {"member": "H₂O", "r²SCAN+rVV10": 0.83, "r²SCAN": 1.02, "rev-vdW-DF2": 0.86, "PBE0-D3(BJ)": 0.94}, {"member": "CH₃OH", "r²SCAN+rVV10": 0.7, "r²SCAN": 1.03, "rev-vdW-DF2": 0.7, "PBE0-D3(BJ)": 0.8}, {"member": "HF", "r²SCAN+rVV10": 0.56, "r²SCAN": 0.69, "rev-vdW-DF2": 0.57, "PBE0-D3(BJ)": 0.69}, {"member": "H₂S", "r²SCAN+rVV10": 1.38, "r²SCAN": 1.66, "rev-vdW-DF2": 1.32, "PBE0-D3(BJ)": 1.37}, {"member": "HCl", "r²SCAN+rVV10": 0.74, "r²SCAN": 0.98, "rev-vdW-DF2": 0.74, "PBE0-D3(BJ)": 0.76}, {"member": "HBr", "r²SCAN+rVV10": 0.72, "r²SCAN": 1.01, "rev-vdW-DF2": 0.72, "PBE0-D3(BJ)": 0.7}], "agreement": {"margin": 0.1, "all methods": {"on_each_member's_sign": {"agree": 8, "disagree": 0}, "on_each_pair's_order": {"agree": 18, "disagree": 0, "too_close_to_tell": 10}}, "r²SCAN against r²SCAN+rVV10": {"on_each_member's_sign": {"agree": 8, "disagree": 0}, "on_each_pair's_order": {"agree": 20, "disagree": 0, "too_close_to_tell": 8}, "mean_difference": 0.217, "mean_absolute_difference_as_percent_of_the_mean_size": 21.0, "mean_absolute_difference_in_changes_between_members_as_percent_of_their_mean_size": 16.7}, "rev-vdW-DF2 against r²SCAN+rVV10": {"on_each_member's_sign": {"agree": 8, "disagree": 0}, "on_each_pair's_order": {"agree": 23, "disagree": 0, "too_close_to_tell": 5}, "mean_difference": -0.015, "mean_absolute_difference_as_percent_of_the_mean_size": 2.4, "mean_absolute_difference_in_changes_between_members_as_percent_of_their_mean_size": 6.7}, "PBE0-D3(BJ) against r²SCAN+rVV10": {"on_each_member's_sign": {"agree": 8, "disagree": 0}, "on_each_pair's_order": {"agree": 21, "disagree": 0, "too_close_to_tell": 7}, "mean_difference": 0.04, "mean_absolute_difference_as_percent_of_the_mean_size": 6.0, "mean_absolute_difference_in_changes_between_members_as_percent_of_their_mean_size": 13.7}}}, {"quantity": "the barrier at the bond with the lowest top, in eV", "methods_and_checks": ["Plane-wave PAW DFT in VASP 6.6.1, at Γ, in periodic amorphous cells with no surface, which a learned potential quenched or annealed and DFT relaxed. The learned potential PET-MAD searched the bonds, and r²SCAN+rVV10 repeated a few. The other methods are single points at its structures. A molecule H–Y splits across a bond M–X, to give M–Y and X–H. It reacts, with no second one to help it, and energies have no zero-point term. A top is a path's highest saddle, and its barrier counts from the lowest minimum found before it, inside the film. A lowest value is among the few bonds that DFT repeated, and a typical one is a mean over about three near the potential's median. Energies over the free gas include the strain of making room in a cell of fixed volume, which a surface would spare, and which can outweigh the bonds' own energies in a dense film or for a large molecule. At a metal, Y usually ends among several cations, of which M is only one and needn't be the nearest, so a film's different bonds can give much the same products. In a silicate X may have no second Si, so that the reaction there cuts no bridge between two Si. These reactions missed our thin check against measurements: the lowest energies of reaction were about 1.1 eV (530%) too low, the measured ones lay between our lowest and typical ones, and one of three orders was wrong. In small molecules all four functionals put such tops about 0.2 eV (15%) under CCSD(T)'s, so their agreement doesn't bound the error. A typical value is also unsure by about 0.2 eV (11 to 27%), from the choice of bonds. In films with a metal, a harder search moved values by up to 0.4 eV (about half their size), and a large molecule's typical ones by far more."], "members": [{"member": "H₂", "r²SCAN+rVV10": 2.36, "r²SCAN": 2.37, "rev-vdW-DF2": 2.28, "PBE0-D3(BJ)": 2.33}, {"member": "NH₃", "r²SCAN+rVV10": 1.34, "r²SCAN": 1.34, "rev-vdW-DF2": 1.27, "PBE0-D3(BJ)": 1.36}, {"member": "H₂O", "r²SCAN+rVV10": 1.31, "r²SCAN": 1.34, "rev-vdW-DF2": 1.28, "PBE0-D3(BJ)": 1.35}, {"member": "CH₃OH", "r²SCAN+rVV10": 1.28, "r²SCAN": 1.27, "rev-vdW-DF2": 1.18, "PBE0-D3(BJ)": 1.3}, {"member": "HF", "r²SCAN+rVV10": 1.0, "r²SCAN": 1.01, "rev-vdW-DF2": 0.92, "PBE0-D3(BJ)": 1.07}, {"member": "H₂S", "r²SCAN+rVV10": 1.79, "r²SCAN": 1.8, "rev-vdW-DF2": 1.66, "PBE0-D3(BJ)": 1.78}, {"member": "HCl", "r²SCAN+rVV10": 0.98, "r²SCAN": 0.97, "rev-vdW-DF2": 0.89, "PBE0-D3(BJ)": 0.97}, {"member": "HBr", "r²SCAN+rVV10": 0.87, "r²SCAN": 0.86, "rev-vdW-DF2": 0.78, "PBE0-D3(BJ)": 0.84}], "agreement": {"margin": 0.1, "all methods": {"on_each_member's_sign": {"agree": 8, "disagree": 0}, "on_each_pair's_order": {"agree": 24, "disagree": 0, "too_close_to_tell": 4}}, "r²SCAN against r²SCAN+rVV10": {"on_each_member's_sign": {"agree": 8, "disagree": 0}, "on_each_pair's_order": {"agree": 24, "disagree": 0, "too_close_to_tell": 4}, "mean_difference": 0.00375, "mean_absolute_difference_as_percent_of_the_mean_size": 0.8, "mean_absolute_difference_in_changes_between_members_as_percent_of_their_mean_size": 2.9}, "rev-vdW-DF2 against r²SCAN+rVV10": {"on_each_member's_sign": {"agree": 8, "disagree": 0}, "on_each_pair's_order": {"agree": 24, "disagree": 0, "too_close_to_tell": 4}, "mean_difference": -0.0838, "mean_absolute_difference_as_percent_of_the_mean_size": 6.1, "mean_absolute_difference_in_changes_between_members_as_percent_of_their_mean_size": 5.7}, "PBE0-D3(BJ) against r²SCAN+rVV10": {"on_each_member's_sign": {"agree": 8, "disagree": 0}, "on_each_pair's_order": {"agree": 24, "disagree": 0, "too_close_to_tell": 4}, "mean_difference": 0.00875, "mean_absolute_difference_as_percent_of_the_mean_size": 2.1, "mean_absolute_difference_in_changes_between_members_as_percent_of_their_mean_size": 7.5}}}, {"quantity": "the lowest energy of reaction, in eV", "methods_and_checks": ["Plane-wave PAW DFT in VASP 6.6.1, at Γ, in periodic amorphous cells with no surface, which a learned potential quenched or annealed and DFT relaxed. The learned potential PET-MAD searched the bonds, and r²SCAN+rVV10 repeated a few. The other methods are single points at its structures. A molecule H–Y splits across a bond M–X, to give M–Y and X–H. It reacts, with no second one to help it, and energies have no zero-point term. A top is a path's highest saddle, and its barrier counts from the lowest minimum found before it, inside the film. A lowest value is among the few bonds that DFT repeated, and a typical one is a mean over about three near the potential's median. Energies over the free gas include the strain of making room in a cell of fixed volume, which a surface would spare, and which can outweigh the bonds' own energies in a dense film or for a large molecule. At a metal, Y usually ends among several cations, of which M is only one and needn't be the nearest, so a film's different bonds can give much the same products. In a silicate X may have no second Si, so that the reaction there cuts no bridge between two Si. These reactions missed our thin check against measurements: the lowest energies of reaction were about 1.1 eV (530%) too low, the measured ones lay between our lowest and typical ones, and one of three orders was wrong. In small molecules all four functionals put such tops about 0.2 eV (15%) under CCSD(T)'s, so their agreement doesn't bound the error. A typical value is also unsure by about 0.2 eV (11 to 27%), from the choice of bonds. In films with a metal, a harder search moved values by up to 0.4 eV (about half their size), and a large molecule's typical ones by far more."], "members": [{"member": "H₂", "r²SCAN+rVV10": 0.84, "r²SCAN": 0.93, "rev-vdW-DF2": 0.8, "PBE0-D3(BJ)": 0.76}, {"member": "NH₃", "r²SCAN+rVV10": 0.05, "r²SCAN": 0.26, "rev-vdW-DF2": 0.0, "PBE0-D3(BJ)": 0.05}, {"member": "H₂O", "r²SCAN+rVV10": -0.49, "r²SCAN": -0.33, "rev-vdW-DF2": -0.45, "PBE0-D3(BJ)": -0.41}, {"member": "CH₃OH", "r²SCAN+rVV10": -0.57, "r²SCAN": -0.27, "rev-vdW-DF2": -0.48, "PBE0-D3(BJ)": -0.51}, {"member": "HF", "r²SCAN+rVV10": -0.81, "r²SCAN": -0.7, "rev-vdW-DF2": -0.7, "PBE0-D3(BJ)": -0.68}, {"member": "H₂S", "r²SCAN+rVV10": 0.15, "r²SCAN": 0.44, "rev-vdW-DF2": 0.15, "PBE0-D3(BJ)": 0.12}, {"member": "HCl", "r²SCAN+rVV10": -0.25, "r²SCAN": -0.01, "rev-vdW-DF2": -0.23, "PBE0-D3(BJ)": -0.23}, {"member": "HBr", "r²SCAN+rVV10": -0.2, "r²SCAN": 0.1, "rev-vdW-DF2": -0.18, "PBE0-D3(BJ)": -0.27}], "agreement": {"margin": 0.1, "all methods": {"on_each_member's_sign": {"agree": 5, "disagree": 0, "too_close_to_tell": 3}, "on_each_pair's_order": {"agree": 25, "disagree": 0, "too_close_to_tell": 3}}, "r²SCAN against r²SCAN+rVV10": {"on_each_member's_sign": {"agree": 5, "disagree": 0, "too_close_to_tell": 3}, "on_each_pair's_order": {"agree": 25, "disagree": 0, "too_close_to_tell": 3}, "mean_difference": 0.213, "mean_absolute_difference_as_percent_of_the_mean_size": 50.6, "mean_absolute_difference_in_changes_between_members_as_percent_of_their_mean_size": 16.9}, "rev-vdW-DF2 against r²SCAN+rVV10": {"on_each_member's_sign": {"agree": 7, "disagree": 0, "too_close_to_tell": 1}, "on_each_pair's_order": {"agree": 25, "disagree": 0, "too_close_to_tell": 3}, "mean_difference": 0.0238, "mean_absolute_difference_as_percent_of_the_mean_size": 11.0, "mean_absolute_difference_in_changes_between_members_as_percent_of_their_mean_size": 11.2}, "PBE0-D3(BJ) against r²SCAN+rVV10": {"on_each_member's_sign": {"agree": 7, "disagree": 0, "too_close_to_tell": 1}, "on_each_pair's_order": {"agree": 25, "disagree": 0, "too_close_to_tell": 3}, "mean_difference": 0.0137, "mean_absolute_difference_as_percent_of_the_mean_size": 14.0, "mean_absolute_difference_in_changes_between_members_as_percent_of_their_mean_size": 14.9}}}, {"quantity": "a typical top over the free gas, in eV", "methods_and_checks": ["Plane-wave PAW DFT in VASP 6.6.1, at Γ, in periodic amorphous cells with no surface, which a learned potential quenched or annealed and DFT relaxed. The learned potential PET-MAD searched the bonds, and r²SCAN+rVV10 repeated a few. The other methods are single points at its structures. A molecule H–Y splits across a bond M–X, to give M–Y and X–H. It reacts, with no second one to help it, and energies have no zero-point term. A top is a path's highest saddle, and its barrier counts from the lowest minimum found before it, inside the film. A lowest value is among the few bonds that DFT repeated, and a typical one is a mean over about three near the potential's median. Energies over the free gas include the strain of making room in a cell of fixed volume, which a surface would spare, and which can outweigh the bonds' own energies in a dense film or for a large molecule. At a metal, Y usually ends among several cations, of which M is only one and needn't be the nearest, so a film's different bonds can give much the same products. In a silicate X may have no second Si, so that the reaction there cuts no bridge between two Si. These reactions missed our thin check against measurements: the lowest energies of reaction were about 1.1 eV (530%) too low, the measured ones lay between our lowest and typical ones, and one of three orders was wrong. In small molecules all four functionals put such tops about 0.2 eV (15%) under CCSD(T)'s, so their agreement doesn't bound the error. A typical value is also unsure by about 0.2 eV (11 to 27%), from the choice of bonds. In films with a metal, a harder search moved values by up to 0.4 eV (about half their size), and a large molecule's typical ones by far more."], "members": [{"member": "H₂", "note": "It's over 3 bonds.", "r²SCAN+rVV10": 2.71, "r²SCAN": 2.81, "rev-vdW-DF2": 2.62, "PBE0-D3(BJ)": 2.66}, {"member": "NH₃", "note": "It's over 3 bonds.", "r²SCAN+rVV10": 1.66, "r²SCAN": 1.88, "rev-vdW-DF2": 1.61, "PBE0-D3(BJ)": 1.71}, {"member": "H₂O", "note": "It's over 3 bonds.", "r²SCAN+rVV10": 1.38, "r²SCAN": 1.56, "rev-vdW-DF2": 1.35, "PBE0-D3(BJ)": 1.49}, {"member": "CH₃OH", "note": "It's over 3 bonds.", "r²SCAN+rVV10": 1.29, "r²SCAN": 1.64, "rev-vdW-DF2": 1.28, "PBE0-D3(BJ)": 1.4}, {"member": "HF", "note": "It's over 3 bonds.", "r²SCAN+rVV10": 0.89, "r²SCAN": 1.03, "rev-vdW-DF2": 0.93, "PBE0-D3(BJ)": 1.07}, {"member": "H₂S", "note": "It's over 3 bonds.", "r²SCAN+rVV10": 1.89, "r²SCAN": 2.2, "rev-vdW-DF2": 1.84, "PBE0-D3(BJ)": 1.89}, {"member": "HCl", "note": "It's over 3 bonds.", "r²SCAN+rVV10": 1.26, "r²SCAN": 1.52, "rev-vdW-DF2": 1.23, "PBE0-D3(BJ)": 1.31}, {"member": "HBr", "note": "It's over 3 bonds.", "r²SCAN+rVV10": 1.25, "r²SCAN": 1.56, "rev-vdW-DF2": 1.21, "PBE0-D3(BJ)": 1.25}], "agreement": {"margin": 0.1, "all methods": {"on_each_member's_sign": {"agree": 8, "disagree": 0}, "on_each_pair's_order": {"agree": 22, "disagree": 0, "too_close_to_tell": 6}}, "r²SCAN against r²SCAN+rVV10": {"on_each_member's_sign": {"agree": 8, "disagree": 0}, "on_each_pair's_order": {"agree": 22, "disagree": 0, "too_close_to_tell": 6}, "mean_difference": 0.234, "mean_absolute_difference_as_percent_of_the_mean_size": 15.2, "mean_absolute_difference_in_changes_between_members_as_percent_of_their_mean_size": 17.6}, "rev-vdW-DF2 against r²SCAN+rVV10": {"on_each_member's_sign": {"agree": 8, "disagree": 0}, "on_each_pair's_order": {"agree": 24, "disagree": 0, "too_close_to_tell": 4}, "mean_difference": -0.0325, "mean_absolute_difference_as_percent_of_the_mean_size": 2.8, "mean_absolute_difference_in_changes_between_members_as_percent_of_their_mean_size": 6.8}, "PBE0-D3(BJ) against r²SCAN+rVV10": {"on_each_member's_sign": {"agree": 8, "disagree": 0}, "on_each_pair's_order": {"agree": 24, "disagree": 0, "too_close_to_tell": 4}, "mean_difference": 0.0563, "mean_absolute_difference_as_percent_of_the_mean_size": 4.5, "mean_absolute_difference_in_changes_between_members_as_percent_of_their_mean_size": 14.5}}}, {"quantity": "a typical barrier, in eV", "methods_and_checks": ["Plane-wave PAW DFT in VASP 6.6.1, at Γ, in periodic amorphous cells with no surface, which a learned potential quenched or annealed and DFT relaxed. The learned potential PET-MAD searched the bonds, and r²SCAN+rVV10 repeated a few. The other methods are single points at its structures. A molecule H–Y splits across a bond M–X, to give M–Y and X–H. It reacts, with no second one to help it, and energies have no zero-point term. A top is a path's highest saddle, and its barrier counts from the lowest minimum found before it, inside the film. A lowest value is among the few bonds that DFT repeated, and a typical one is a mean over about three near the potential's median. Energies over the free gas include the strain of making room in a cell of fixed volume, which a surface would spare, and which can outweigh the bonds' own energies in a dense film or for a large molecule. At a metal, Y usually ends among several cations, of which M is only one and needn't be the nearest, so a film's different bonds can give much the same products. In a silicate X may have no second Si, so that the reaction there cuts no bridge between two Si. These reactions missed our thin check against measurements: the lowest energies of reaction were about 1.1 eV (530%) too low, the measured ones lay between our lowest and typical ones, and one of three orders was wrong. In small molecules all four functionals put such tops about 0.2 eV (15%) under CCSD(T)'s, so their agreement doesn't bound the error. A typical value is also unsure by about 0.2 eV (11 to 27%), from the choice of bonds. In films with a metal, a harder search moved values by up to 0.4 eV (about half their size), and a large molecule's typical ones by far more."], "members": [{"member": "H₂", "note": "It's over 3 bonds.", "r²SCAN+rVV10": 2.79, "r²SCAN": 2.81, "rev-vdW-DF2": 2.71, "PBE0-D3(BJ)": 2.76}, {"member": "NH₃", "note": "It's over 3 bonds.", "r²SCAN+rVV10": 1.95, "r²SCAN": 1.94, "rev-vdW-DF2": 1.8, "PBE0-D3(BJ)": 1.94}, {"member": "H₂O", "note": "It's over 3 bonds.", "r²SCAN+rVV10": 1.82, "r²SCAN": 1.84, "rev-vdW-DF2": 1.7, "PBE0-D3(BJ)": 1.84}, {"member": "CH₃OH", "note": "It's over 3 bonds.", "r²SCAN+rVV10": 1.79, "r²SCAN": 1.83, "rev-vdW-DF2": 1.72, "PBE0-D3(BJ)": 1.85}, {"member": "HF", "note": "It's over 3 bonds.", "r²SCAN+rVV10": 1.31, "r²SCAN": 1.33, "rev-vdW-DF2": 1.26, "PBE0-D3(BJ)": 1.4}, {"member": "H₂S", "note": "It's over 3 bonds.", "r²SCAN+rVV10": 2.14, "r²SCAN": 2.18, "rev-vdW-DF2": 2.04, "PBE0-D3(BJ)": 2.16}, {"member": "HCl", "note": "It's over 3 bonds.", "r²SCAN+rVV10": 1.66, "r²SCAN": 1.7, "rev-vdW-DF2": 1.59, "PBE0-D3(BJ)": 1.69}, {"member": "HBr", "note": "It's over 3 bonds.", "r²SCAN+rVV10": 1.64, "r²SCAN": 1.69, "rev-vdW-DF2": 1.56, "PBE0-D3(BJ)": 1.65}], "agreement": {"margin": 0.1, "all methods": {"on_each_member's_sign": {"agree": 8, "disagree": 0}, "on_each_pair's_order": {"agree": 24, "disagree": 0, "too_close_to_tell": 4}}, "r²SCAN against r²SCAN+rVV10": {"on_each_member's_sign": {"agree": 8, "disagree": 0}, "on_each_pair's_order": {"agree": 25, "disagree": 0, "too_close_to_tell": 3}, "mean_difference": 0.0275, "mean_absolute_difference_as_percent_of_the_mean_size": 1.6, "mean_absolute_difference_in_changes_between_members_as_percent_of_their_mean_size": 4.4}, "rev-vdW-DF2 against r²SCAN+rVV10": {"on_each_member's_sign": {"agree": 8, "disagree": 0}, "on_each_pair's_order": {"agree": 24, "disagree": 0, "too_close_to_tell": 4}, "mean_difference": -0.09, "mean_absolute_difference_as_percent_of_the_mean_size": 4.8, "mean_absolute_difference_in_changes_between_members_as_percent_of_their_mean_size": 7.6}, "PBE0-D3(BJ) against r²SCAN+rVV10": {"on_each_member's_sign": {"agree": 8, "disagree": 0}, "on_each_pair's_order": {"agree": 24, "disagree": 0, "too_close_to_tell": 4}, "mean_difference": 0.0237, "mean_absolute_difference_as_percent_of_the_mean_size": 1.8, "mean_absolute_difference_in_changes_between_members_as_percent_of_their_mean_size": 9.1}}}, {"quantity": "a typical energy of reaction, in eV", "methods_and_checks": ["Plane-wave PAW DFT in VASP 6.6.1, at Γ, in periodic amorphous cells with no surface, which a learned potential quenched or annealed and DFT relaxed. The learned potential PET-MAD searched the bonds, and r²SCAN+rVV10 repeated a few. The other methods are single points at its structures. A molecule H–Y splits across a bond M–X, to give M–Y and X–H. It reacts, with no second one to help it, and energies have no zero-point term. A top is a path's highest saddle, and its barrier counts from the lowest minimum found before it, inside the film. A lowest value is among the few bonds that DFT repeated, and a typical one is a mean over about three near the potential's median. Energies over the free gas include the strain of making room in a cell of fixed volume, which a surface would spare, and which can outweigh the bonds' own energies in a dense film or for a large molecule. At a metal, Y usually ends among several cations, of which M is only one and needn't be the nearest, so a film's different bonds can give much the same products. In a silicate X may have no second Si, so that the reaction there cuts no bridge between two Si. These reactions missed our thin check against measurements: the lowest energies of reaction were about 1.1 eV (530%) too low, the measured ones lay between our lowest and typical ones, and one of three orders was wrong. In small molecules all four functionals put such tops about 0.2 eV (15%) under CCSD(T)'s, so their agreement doesn't bound the error. A typical value is also unsure by about 0.2 eV (11 to 27%), from the choice of bonds. In films with a metal, a harder search moved values by up to 0.4 eV (about half their size), and a large molecule's typical ones by far more."], "members": [{"member": "H₂", "note": "It's over 3 bonds.", "r²SCAN+rVV10": 1.21, "r²SCAN": 1.3, "rev-vdW-DF2": 1.15, "PBE0-D3(BJ)": 1.11}, {"member": "NH₃", "note": "It's over 3 bonds.", "r²SCAN+rVV10": 0.63, "r²SCAN": 0.86, "rev-vdW-DF2": 0.69, "PBE0-D3(BJ)": 0.66}, {"member": "H₂O", "note": "It's over 3 bonds.", "r²SCAN+rVV10": 0.01, "r²SCAN": 0.18, "rev-vdW-DF2": 0.05, "PBE0-D3(BJ)": 0.08}, {"member": "CH₃OH", "note": "It's over 3 bonds.", "r²SCAN+rVV10": 0.07, "r²SCAN": 0.42, "rev-vdW-DF2": 0.17, "PBE0-D3(BJ)": 0.14}, {"member": "HF", "note": "It's over 3 bonds.", "r²SCAN+rVV10": -0.39, "r²SCAN": -0.26, "rev-vdW-DF2": -0.28, "PBE0-D3(BJ)": -0.26}, {"member": "H₂S", "note": "It's over 3 bonds.", "r²SCAN+rVV10": 0.76, "r²SCAN": 1.08, "rev-vdW-DF2": 0.79, "PBE0-D3(BJ)": 0.72}, {"member": "HCl", "note": "It's over 3 bonds.", "r²SCAN+rVV10": 0.43, "r²SCAN": 0.7, "rev-vdW-DF2": 0.49, "PBE0-D3(BJ)": 0.44}, {"member": "HBr", "note": "It's over 3 bonds.", "r²SCAN+rVV10": 0.53, "r²SCAN": 0.84, "rev-vdW-DF2": 0.58, "PBE0-D3(BJ)": 0.49}], "agreement": {"margin": 0.1, "all methods": {"on_each_member's_sign": {"agree": 6, "disagree": 0, "too_close_to_tell": 2}, "on_each_pair's_order": {"agree": 24, "disagree": 0, "too_close_to_tell": 4}}, "r²SCAN against r²SCAN+rVV10": {"on_each_member's_sign": {"agree": 6, "disagree": 0, "too_close_to_tell": 2}, "on_each_pair's_order": {"agree": 25, "disagree": 0, "too_close_to_tell": 3}, "mean_difference": 0.234, "mean_absolute_difference_as_percent_of_the_mean_size": 46.4, "mean_absolute_difference_in_changes_between_members_as_percent_of_their_mean_size": 19.3}, "rev-vdW-DF2 against r²SCAN+rVV10": {"on_each_member's_sign": {"agree": 6, "disagree": 0, "too_close_to_tell": 2}, "on_each_pair's_order": {"agree": 24, "disagree": 0, "too_close_to_tell": 4}, "mean_difference": 0.0487, "mean_absolute_difference_as_percent_of_the_mean_size": 12.7, "mean_absolute_difference_in_changes_between_members_as_percent_of_their_mean_size": 9.6}, "PBE0-D3(BJ) against r²SCAN+rVV10": {"on_each_member's_sign": {"agree": 6, "disagree": 0, "too_close_to_tell": 2}, "on_each_pair's_order": {"agree": 24, "disagree": 0, "too_close_to_tell": 4}, "mean_difference": 0.0163, "mean_absolute_difference_as_percent_of_the_mean_size": 12.2, "mean_absolute_difference_in_changes_between_members_as_percent_of_their_mean_size": 15.0}}}]}